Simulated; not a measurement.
{"formula": "Si", "space_group": "Fd-3m", "property": "point defect", "of": {"defect": "Zn on Si's site"}, "method": {"name": "r²SCAN supercell at one k-point, searched from several starting structures in PBEsol, corrected for its size, and set against HSE06's band edges, with the energies of the states that are stable or nearly so from a larger supercell of 128 atoms", "program": "VASP 6.6.1, with our DFT code for the band edges and the permittivity, and pydefect 0.10.1 for the correction", "known_error": "This sort of defect wasn't checked systematically, but donors' levels deeper than 0.1 eV were 0.4 eV from measured ones on average, and anion vacancies' 0.6 eV; formation energies were 0.5 eV off for Schottky and Frenkel pairs, nearly all in halides, and a like calculation of neutral oxygen vacancies was 0.8 eV off; those tests had no larger supercell."}, "notes": ["Charges from 0 to −2 were calculated, in a supercell of 54 atoms whose images lie 11.5 Å apart. There, at one mean-value k-point, away from Γ, VASP relaxed nine defect structures with PBEsol, and then, with r²SCAN, the best at each charge that the defect held. A relaxation stops, often at its first step in the second functional, once it is predicted to gain under 4 meV more in the first or 8 meV in the second, and that gain is counted. One that runs out of steps may have up to 50 meV left. The size correction (after Kumagai and Oba) uses a static permittivity of 11.7."], "caution": "Some of these results are doubtful; see the notes after them.", "structure": {"origin_choice": 2, "cell": {"a": 5.444}, "sites": [["Si", "8a", 0.125, 0.125, 0.125]], "relaxed_in": "r²SCAN", "starting_structure": "a measured one from the Crystallography Open Database"}, "values": {"host_band_gap_eV": 1.15, "stable_charges": [0, -1, -2], "further_charges_may_be_stable": true, "transition_levels": [{"charges": "0/-1", "above_valence_band_eV": 0.45, "below_conduction_band_eV": 0.7}, {"charges": "-1/-2", "above_valence_band_eV": 0.66, "below_conduction_band_eV": 0.49}], "formation_energy_with_fermi_level_at_valence_band_top_eV": {"0": 2.26, "-1": 2.71, "-2": 3.36}, "formation_energy_with_fermi_level_in_mid_gap_eV": 2.13, "growth_for_these_energies": {"favours_the_defect": "most", "chemical_potentials_from_elements_at_0_K_eV": {"Zn": 0.0, "Si": 0.0}, "in_equilibrium_with": ["elemental Zn"]}, "unpaired_electrons": {"0": null, "-1": 1, "-2": 0}}, "measured": ["Measured on Si (Fd-3m): defect level above the valence band 0.31 eV (for Zn, 300 K, acceptor).", "Measured on Si (Fd-3m): defect level above the valence band 0.31 eV (for Zn, double acceptor).", "Measured on Si (Fd-3m): defect level above the valence band 0.55 eV (for Zn, 300 K, acceptor).", "Measured on Si (Fd-3m): defect level above the valence band 0.55 eV (for Zn, double acceptor, second level).", "Measured on Si (Fd-3m): defect level above the valence band 0.31 eV (for Zn, first acceptor state).", "Measured on Si (Fd-3m): defect level above the valence band 0.31 eV (for Zn, double acceptor, 0/-).", "Measured on Si (Fd-3m): defect level below the conduction band 0.55 eV (for Zn, acceptor, upper of two levels).", "Measured on Si (Fd-3m): defect level below the conduction band 0.55 eV (for Zn, double acceptor, -/2-).", "Measured on Si (Fd-3m): defect level below the conduction band 0.55 eV (for Zn, acceptor).", "Measured on Si (Fd-3m): defect level below the conduction band 0.77 eV (for Zn, double acceptor, 0/- transition, substitutional)."], "ground_state": {"method": "r²SCAN", "program": "our DFT code", "energy_above_hull_meV_per_atom": 0, "magnetic_order": "none"}, "notes_on_the_results": {"notes": ["Aligned by the mean electrostatic potential, HSE06's valence-band top lies 0.27 eV below r²SCAN's, and its conduction-band bottom 0.09 eV above r²SCAN's, whose gap is 0.79 eV with the supercell's settings. Unless it is said below, a deep level stays put while those edges move, so its depth changes by that edge's shift.", "With r²SCAN, VASP also relaxed the states that are stable or nearly so in a larger supercell, of 128 atoms whose images lie 15.4 Å apart, and corrected them likewise. That changed their energies by +0.05 eV at 0, +0.09 eV at −1 and −0.04 eV at −2. The results include those changes, while the structures, the relaxation that follows a capture and any other state's energy are the first cell's. Counting from the valence-band top, the first cell alone gave (0/−1) at 0.40 eV; (−1/−2) at 0.79 eV. A still larger cell might move (−1/−2) by up to as much again, either way.", "At a charge of 0 and −1 the hole has a wide orbital made of the band's own states, so that hole's energy is counted from the valence-band top, and moves with it from r²SCAN to HSE06.", "At a charge of −2, it has 4 Si at 2.31 Å, where Si had 4 Si at 2.36 Å. At a charge of −1, with one unpaired electron and 50% of the atoms' spin on two Si and one Zn, it has 4 Si at 2.31 to 2.37 Å, where Si had 4 Si at 2.36 Å. At a charge of 0, with two unpaired electrons and 52% of the atoms' spin on one Zn and three Si, it has 4 Si at 2.33 to 2.42 Å, where Si had 4 Si at 2.36 Å.", "The following capture's numbers are only for information, and aren't settled, since a carrier has a wide orbital, which so small a cell confines. At a charge of −2 the defect can capture a hole from the valence-band top, which frees 0.66 eV. The atoms then move, by 0.9 amu^½ Å in mass-weighted distance, and give 0.13 eV to phonons, so the emission peaks at 0.53 eV. By the forces that set off that motion, the phonons' mean energy is 43 meV, and so the Huang–Rhys factor is 2.9. That makes the band 0.17 eV wide at half its height in the cold, and 0.21 eV at 300 K. The two states' parabolas cross 0.56 eV up, which is the classical barrier to capture without light. Any error in HSE06's gap passes into these energies.", "The spin isn't settled, since in the first supercell, with no unpaired electrons the charge of 0 lies only about 0.02 eV higher than with two. No run was made at a positive charge, since the search stops where PBEsol shows no level of the defect's own for more holes, so such a state isn't ruled out.", "The charge −1 is stable by only 0.11 eV, which is within this method's error, so it may not be stable at all. Each charge's spin was chosen at a k-point that splits degenerate levels, and in PBEsol unless another came close there, so a higher one may be the true one. Only the nearest neighbours are listed, so longer bonds may be left out.", "The functionals r²SCAN, HSE06 and DD-RSH-CAM agree that this defect can turn negative (an acceptor level), and that it is stable at a charge of 0, −1 and −2. A level counts here however deep it is, and needn't dope the crystal. Further charges may be stable in each. No level has a value in two of them. These results aren't independent: each hybrid starts from r²SCAN's structures and spins and tries no other charge, and r²SCAN takes HSE06's band edges.", "Across a series of dopants on Si's site in this crystal, r²SCAN, HSE06 and DD-RSH-CAM agree on the trend of the levels that all three give as values. Among 11 dopants, 61 pairs of those levels have the same charges and lie at least 5% of the gap apart in some functional, and all three put 61 of these pairs in the same order. That leaves out any level that one of them doesn't settle, on which they may agree less. On whether a dopant can turn positive, negative, both or neither anywhere in the gap, they agree for 14 of the 19 whose stable charges all three give.", "The remaining notes are on the crystal's structure and ground state.", "At its size, the gap in r²SCAN is typically 20 to 40% too narrow, by our tests, and can be under half the real one."]}, "run_times": {"this_property": ["Our DFT code, r²SCAN single point (2 atoms, 6×6×6 k-mesh): 5 s on 4 vCPUs (Intel Xeon).", "Our DFT code, HSE06 single point with band energies (2 atoms, 7×7×7 k-mesh, bands at 3 k-points): 4 s on 16 vCPUs (Intel Xeon).", "Our DFT code, r²SCAN single point with band energies (2 atoms, 432 k-points, bands at 4 k-points): 5 s on 4 vCPUs (Intel Xeon).", "Our DFT code, r²SCAN DFPT Γ-point phonons, permittivity and Born charges with their ground state (2 atoms, 7×7×7 k-mesh, 12×12×12 k-mesh for the density and further k-points of its own for the field's response): 14 s on 4 vCPUs (Intel Xeon).", "pydefect, finite-size charge corrections, 11 runs: 1 to 4 s each on 4 vCPUs (AMD EPYC), summing to 31 s.", "Its runs, timed or not, include those on the perfect crystal, and any on an element, but not those behind its hull of competing phases."]}}